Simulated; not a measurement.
{"formula": "Pd8Sb3", "space_group": "R-3c", "property": "optical response and colour of a metal", "method": {"name": "r²SCAN", "program": "dft", "known_error": "In our tests on 21 metals, its reflectance near 633 nm missed the measured one by 4 percentage points in the median, but by 19 to 28 in copper, TiN and AuAl₂, and in an earlier test by 38 in VN."}, "notes": ["The spectrum is that of independent particles, without local fields or spin–orbit coupling. The free electrons' damping isn't calculated, but taken as 0.1 eV. The transitions between bands are smeared by 0.1 eV, and their lifetimes, which would smooth peaks and dips, are left out.", "A reflectance is a flat surface's at normal incidence, and the colour is that of its mirror reflection in daylight. They and ε are means over polarisations. The film is free-standing and has that mean ε, and the sunlight is AM1.5G. The sphere is far smaller than the wavelength, and a value for a range is a mean over photon energy.", "The lowest plasmon is taken as the first energy at which ε₁ rises through zero with an ε₂ under 2, or under 5 if that zero is sharp."], "values": {"unscreened_plasma_energy_of_free_electrons_eV": 2.48, "least_unscreened_plasma_energy_over_polarisations_eV": 2.36, "polarisation_of_plasmon_and_onset": "none, as they are those of the mean ε", "lowest_plasmon_eV": null, "interband_onset_eV": null, "reflectance_percent": {"450 nm": 48, "550 nm": 57, "633 nm": 59, "650 nm": 60}, "permittivity_at_633_nm": {"ε1": -5.8, "ε2": 18}, "interband_ε2": {"0.5 eV": 110, "0.75 eV": 64, "1 eV": 43, "1.25 eV": 33, "1.5 eV": 24, "2 eV": 18, "3 eV": 8.9, "5 eV": 6.5}, "plasmonic_quality_−ε1/ε2_at_633_nm": 0.31, "colour_CIELAB": {"L*": 80, "a*": -1, "b*": 8, "C*": 8}, "sunlight_absorbed_by_an_opaque_piece_percent": 39, "daylight_through_a_10_nm_film_percent": 28, "width_of_hyperbolic_range_eV": 0.0, "absorption_of_a_small_sphere_in_water_um2_per_um3": {"400 to 700 nm": 22, "700 to 1350 nm": 4.9}, "mean_interband_ε2_from_800_to_2500_nm": 50}, "structure": {"cell": {"a": 7.664, "c": 43.42}, "sites": [["Pd", "12c", 0, 0, 0.0614], ["Pd", "12c", 0, 0, 0.2184], ["Pd", "36f", 0.0025, 0.2595, 0.1145], ["Pd", "36f", 0.0062, 0.3621, 0.8508], ["Sb", "6b", 0, 0, 0], ["Sb", "12c", 0, 0, 0.1574], ["Sb", "18e", 0.3181, 0, 0.25]], "relaxed_in": "r²SCAN", "starting_structure": "a measured one from the Crystallography Open Database"}, "ground_state": {"method": "r²SCAN", "program": "dft", "energy_above_hull_meV_per_atom": 0, "magnetic_order": "none"}, "notes_on_the_results": {"notes": ["The free electrons' plasma energy is 2.48 eV (2.5 across c and 2.4 along c). The mean ε₁ first rises through zero at 0.36 eV, but with an ε₂ of 139 that is too damped to count as a plasmon. The mean ε has no plasmon up to 24 eV.", "The mean ε₂ of the transitions between bands is already over 1 at 0.3 eV, the lowest energy that is looked at, so no onset is given.", "At 633 nm, depending on the polarisation, it reflects 58% across c and 61% along c, a contrast of 3 points.", "The absorption of a small sphere of it in water has no strong, clear peak between 0.5 and 5 eV, but rises to 63 μm² per μm³ by 5 eV. The sphere's plasmon needs ε₁ near −3.5 and a small ε₂.", "From 0.71 eV to 1.12 eV, ε₁ is negative for one polarisation and positive for another, and that is the widest of several such stretches. But to count as hyperbolic it has to be larger in size than ε₂ in both, and no such range is 0.05 eV wide. Within that stretch it comes nearest at 0.96 eV, where ε is −22 + 46i across c and 11 + 42i along c."]}, "run_times": {"this_property": ["r²SCAN single point with independent-particle optics (44 atoms, 100 k-points, 757 bands, k·p interpolation between the k-points): 5.2 min on 16 vCPUs (AMD EPYC)."]}}